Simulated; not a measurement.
{"formula": "Rb2PbCuF6", "space_group": "I4/m", "property": "relaxed structure and formation energy", "method": {"name": "r²SCAN+U (U = 3 eV on Cu)", "program": "dft", "known_error": "On oxides, oxysalts and halides of mono- and divalent Cu in our tests, each left out of the fit of its elements' energies, it missed measured formation enthalpies by 0.02 eV per atom on average. Its competing phases and elements may have used any of our builds. Put on one zero, their energies agreed within 0.13 meV per atom in nine of ten, but about one magnetic run in fifty ended in another state."}, "notes": ["A learned potential took the relaxation's first steps, and DFT finished it. No distortion of lower symmetry was looked for, except any that an order of spins or orbitals brings, so the crystal may be unstable against one.", "The values with spin–orbit coupling rest on a further run, with no atom moved and the spins started along c. All the others leave it out. In our tests on four compounds of Pb, formation energies lay 0.12 eV per atom below measured enthalpies on average without the coupling, and 0.03 below with it.", "The hull is built from a list of measured and predicted phases of these elements, in the same method. Most of those were relaxed by a learned potential and then loosely by DFT, which in a few left the potential's cell as it was.", "The energies of the metals with a U, and of O₂, F₂ and Cl₂, each have a shift that is fitted to measured formation enthalpies.", "A label such as F1 counts that element's sites, in the structure's order.", "The formation energy is relative to bcc Rb, fcc Pb, Cu's fitted energy and F₂'s fitted energy.", "Our list of phases has no other structure of this formula, so none was compared.", "Its gap is called direct or indirect in the zone of the magnetic cell, which is twice as large as the crystal's primitive cell and folds its bands.", "In our tests on five chlorides and bromides, the gap in r²SCAN with a U was up to 1.5 eV too narrow. We have tested no fluoride, whose gap may be several eV too narrow.", "r²SCAN+U can choose the wrong magnetic order, or give one to a crystal that really has none.", "Where Cu is beyond divalent, the gap and the moments can be false: r²SCAN with a U gave both to LaCuO₃, whose films are paramagnetic metals (Wang et al., arXiv:2504.07369, 2025)."], "caution": "Some of these results are doubtful; see the notes after them.", "values": {"formation_energy_eV_per_atom": -2.534, "energy_above_hull_meV_per_atom": 37, "band_gap_eV": 2.16, "gap_is_direct": true, "least_direct_gap_eV": 2.16, "density_g_per_cm3": 5.36, "volume_Å3_per_atom": 17.2, "magnetic_order": "antiferromagnetic", "kind_of_order_is_decided_in_this_method": true, "net_moment_μB_per_formula_unit": 0.0, "formation_energy_with_spin_orbit_eV_per_atom": -2.498, "band_gap_with_spin_orbit_eV": 2.12, "dimensions_of_bonding": 3, "is_polar": false, "nearest_neighbours_Å": {"Cu–F": 1.93, "Pb–F": 2.39, "Rb–F": 2.93}, "neighbours": {"Rb": "12 F (4 at 2.93, 4 at 3.03 and 4 at 3.48 Å) [distorted RbF₁₂ cuboctahedron]", "Pb": "6 F (2 at 2.39 and 4 at 2.43 Å) [PbF₆ octahedron]", "Cu": "6 F (4 at 1.93 and 2 at 2.30 Å) [CuF₆ octahedron, uneven bonds]", "F1": "1 Cu at 2.30 Å, 1 Pb at 2.39 Å (Cu–F–Pb 180°) and 4 Rb at 3.03 Å", "F2": "1 Cu at 1.93 Å, 1 Pb at 2.43 Å (Cu–F–Pb 158°) and 4 Rb (2 at 2.93 and 2 at 3.48 Å)"}, "shortest_distances_of_other_pairs_Å": {"Rb–Pb": 3.83, "Rb–Cu": 3.83}, "lowest_mixture_of_other_formulas": [{"formula": "Rb2CuF4", "space_group": "Cmce", "share_of_atoms": 0.7, "formation_energy_eV_per_atom": -2.571, "structure_is_by_analogy": true}, {"formula": "PbF2", "space_group": "Fm-3m", "share_of_atoms": 0.3, "formation_energy_eV_per_atom": -2.571, "structure_is_from": "the Materials Project"}], "energy_above_that_mixture_meV_per_atom": 37}, "structure": {"cell": {"a": 6.052, "c": 9.392}, "sites": [["Rb", "4d", 0, 0.5, 0.25], ["Pb", "2a", 0, 0, 0], ["Cu", "2b", 0, 0, 0.5], ["F", "4e", 0, 0, 0.2549], ["F", "8h", 0.2315, 0.3275, 0]], "relaxed_in": "r²SCAN+U (U = 3 eV on Cu)", "before_relaxation": {"source": "a calculated one from the Open Quantum Materials Database", "space_group": "I4/m", "cell": {"a": 6.084, "c": 8.791}, "sites": [["Rb", "4d", 0, 0.5, 0.25], ["Pb", "2a", 0, 0, 0], ["Cu", "2b", 0, 0, 0.5], ["F", "4e", 0, 0, 0.2663], ["F", "8h", 0.2314, 0.306, 0]]}}, "notes_on_the_results": {"notes": ["Through its 6 F, Pb shares corners with 6 Cu. Through its 6 F, Cu shares corners with 6 Pb. That count leaves out Rb.", "Occupations of the d shells' natural orbitals, out of 1 for each spin, with U = 3 eV on Cu: Cu, majority 1.00 × 2, 0.99 × 3 and minority 1.00 × 2, 0.99 × 2, 0.22.", "The electrons with a U may settle in several states, and this is the lowest that a search found in this cell."]}, "run_times": {"relaxation_and_ground_state": ["The learned potential PET-MAD, first guess at the structure, which DFT may not use (10 atoms): 10 s on 4 vCPUs (AMD EPYC).", "r²SCAN+U single point, 9 runs: from 7 s (10 atoms, 4×4×4 k-mesh, light settings) to 35 s (10 atoms, 6×6×6 k-mesh, spin-polarised) on 4 vCPUs (Intel Xeon), summing to 3.3 min.", "r²SCAN+U single point, 2 runs (20 atoms, spin-polarised): 8 s (32 k-points, light settings) and 29 s (108 k-points) on 16 vCPUs (Intel Xeon).", "r²SCAN+U search for the lowest filling of the orbitals, 2 runs (spin-polarised, light settings): 32 s (20 atoms, 12 k-points) and 34 s (10 atoms, 16 k-points) on 4 vCPUs (Intel Xeon).", "r²SCAN+U relaxation (10 atoms, 4×4×4 k-mesh, spin-polarised, 6 steps): 26 s on 4 vCPUs (Intel Xeon).", "r²SCAN+U single point with band energies, 3 runs (20 atoms, spin-polarised): from 11 s (24 k-points, bands at 13 k-points) to 76 s (108 k-points, bands at 115 k-points) on 16 vCPUs (Intel Xeon), summing to 1.9 min.", "r²SCAN+U+SOC single point with band energies (20 atoms, 24 k-points, bands at 13 k-points): 49 s on 16 vCPUs (Intel Xeon).", "Together these used 73 vCPU-minutes."]}}